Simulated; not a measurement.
{"formula": "V4RuRh3", "space_group": "Pmc2_1", "property": "relaxed structure and formation energy", "method": {"name": "r²SCAN", "program": "dft", "known_error": "On magnetic metals in our tests, it missed measured formation enthalpies by 0.08 eV per atom and volumes by 2% on average. Its competing phases and elements may have used any of our builds. Put on one zero, their energies agreed within 0.13 meV per atom in nine of ten, but about one magnetic run in fifty ended in another state."}, "notes": ["A learned potential took the relaxation's first steps, and DFT finished it. No distortion of lower symmetry was looked for, except any that an order of spins or orbitals brings, so the crystal may be unstable against one.", "The hull is built from a list of measured and predicted phases of these elements, in the same method. Most of those were relaxed by a learned potential and then loosely by DFT, which in a few left the potential's cell as it was.", "In our tests the cohesive energies of 22 transition metals missed by 0.4 eV per atom on average, and a compound carries its elements' errors in proportion.", "The states at the Fermi level are averaged over about 0.1 eV.", "A label such as V1 counts that element's sites, in the structure's order.", "The formation energy is relative to bcc V, hcp Ru and fcc Rh.", "Our list of phases has no other structure of this formula, so none was compared.", "r²SCAN can give a metal moments that are too large, or that the real one lacks, and can choose the wrong order."], "caution": "Some of these results are doubtful; see the notes after them.", "values": {"formation_energy_eV_per_atom": -0.413, "energy_above_hull_meV_per_atom": 1, "cohesive_energy_eV_per_atom": 5.58, "band_gap_eV": 0.0, "states_at_fermi_level_per_eV_per_atom": 0.57, "unenhanced_sommerfeld_coefficient_mJ_per_K2_per_mol_of_atoms": 1.35, "density_g_per_cm3": 9.43, "volume_Å3_per_atom": 13.5, "magnetic_order": "antiferromagnetic", "kind_of_order_is_decided_in_this_method": true, "net_moment_μB_per_formula_unit": 0.0, "dimensions_of_bonding": 3, "is_polar": true, "nearest_neighbours_Å": {"V–V": 2.48, "V–Rh": 2.59, "V–Ru": 2.6}, "neighbours": {"V1": "6 V (3 at 2.48 to 2.85 and 3 at 3.34 to 3.35 Å), 6 Rh at 2.59 to 2.68 Å and 2 Ru at 2.60 and 2.63 Å", "V2": "6 V (3 at 2.48 to 2.85 and 3 at 3.34 to 3.35 Å), 6 Rh at 2.59 to 2.68 Å and 2 Ru at 2.61 and 2.62 Å", "Ru": "8 V at 2.60 to 2.63 Å and 5 Rh (2 at 2.80, 1 at 2.90 and 2 at 2.93 Å)", "Rh1": "8 V (4 at 2.59, 2 at 2.64 and 2 at 2.65 Å), 2 Rh at 2.80 Å and 3 Ru (1 at 2.90 and 2 at 2.93 Å)", "Rh2": "8 V (4 at 2.62, 2 at 2.67 and 2 at 2.68 Å) and 5 Rh at 2.80 to 2.93 Å", "Rh3": "8 V at 2.62 to 2.68 Å, 2 Ru at 2.80 Å and 3 Rh (1 at 2.90, 1 at 2.91 and 1 at 2.93 Å)"}, "lowest_mixture_of_other_formulas": [{"formula": "VRh", "space_group": "Cmmm", "share_of_atoms": 0.5, "formation_energy_eV_per_atom": -0.442, "structure_is_from": "the Materials Project"}, {"formula": "V5Ru3", "space_group": "Cmmm", "share_of_atoms": 0.333, "formation_energy_eV_per_atom": -0.367, "structure_is_from": "Alexandria"}, {"formula": "VRh3", "space_group": "P6_3/mmc", "share_of_atoms": 0.167, "formation_energy_eV_per_atom": -0.424, "structure_is_from": "the Materials Project"}], "energy_above_that_mixture_meV_per_atom": 1}, "structure": {"cell": {"a": 5.592, "b": 4.419, "c": 8.742}, "sites": [["V", "4c", 0.2451, 0.0637, 0], ["V", "4c", 0.2451, 0.4345, 0.2127], ["Ru", "2a", 0, 0.4317, 0.4666], ["Rh", "2a", 0, 0.0725, 0.7485], ["Rh", "2b", 0.5, 0.0736, 0.7487], ["Rh", "2b", 0.5, 0.4282, 0.4649]], "relaxed_in": "r²SCAN", "before_relaxation": {"source": "a calculated one from the Alexandria database", "space_group": "Pmma", "cell": {"a": 8.663, "b": 5.545, "c": 4.578}, "sites": [["V", "4g", 0, 0.2494, 0], ["V", "4k", 0.25, 0.2467, 0.3784], ["Ru", "2c", 0, 0, 0.5], ["Rh", "2d", 0, 0.5, 0.5], ["Rh", "2e", 0.25, 0, 0.8823], ["Rh", "2f", 0.25, 0.5, 0.8811]]}}, "notes_on_the_results": {"notes": ["The crystal's relaxation began in space group Pmma with 16 atoms in the primitive cell, and didn't keep that symmetry.", "The VRh₃ in the mixture lies 9 meV per atom below a measured form, which is in space group Pm-3m (COD 1523066).", "The pattern of the opposed spins is in doubt, since the order that was lowest in rougher runs seems to lack a change of structure by which the ground state gained."]}, "run_times": {"relaxation_and_ground_state": ["The learned potential PET-OMat, first guess at the structure, which DFT may not use (16 atoms): 8 s on 4 vCPUs (AMD EPYC).", "r²SCAN single point, 2 runs (16 atoms): 25 s (144 k-points, light settings) and 32 s (48 k-points, spin-polarised) on 4 vCPUs (Intel Xeon).", "r²SCAN single point, 73 runs (spin-polarised): from 9 s (16 atoms, 144 k-points, light settings) to 2.7 min (32 atoms, 192 k-points) on 16 vCPUs, summing to 68 min.", "r²SCAN relaxation, 14 runs (spin-polarised): from 48 s (16 atoms, 180 k-points, 7 steps) to 4.9 min (32 atoms, 96 k-points, 8 steps) on 16 vCPUs (Intel Xeon), summing to 34 min.", "r²SCAN single point, 9 runs (spin-polarised, light settings): from 37 s (16 atoms, 144 k-points) to 7.5 min (32 atoms, 72 k-points) on 16 vCPUs, summing to 18 min.", "r²SCAN single point with band energies (32 atoms, 192 k-points, bands at 112 k-points, spin-polarised): 5.5 min on 16 vCPUs (Intel Xeon).", "Together these used 34 vCPU-hours."]}}